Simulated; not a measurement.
{"formula": "CrRh2Ir", "space_group": "P4/mmm", "property": "magnetocrystalline anisotropy and orbital moments", "method": {"name": "r²SCAN with spin–orbit coupling, in the projected form, by second variation, summed by tetrahedra", "program": "dft", "known_error": "On 20 ferromagnetic metals in our tests, given their measured structures and orders, it had the measured easy direction for 16 and the anisotropy constant within a factor of two for 10, but another order can reverse its sign. r²SCAN has no unique form for spins that can tilt. On 60 random magnets with small cells, in the DFT code but with smearing, older PAW data and coarser k-meshes, the spin–orbit part in its multicollinear form, which we trust less, differed from the projected form's by a median of 21%, and had the other sign for 6. In the projected form, second variation came within 10% of self-consistent runs for 56 of the 58 of those that had both."}, "notes": ["With so heavy an element, second variation can be a third off a self-consistent result.", "The anisotropy is for 0 K, and includes the dipolar energy. We haven't tested the orbital moments against measurements.", "The remaining notes are on the crystal's structure and ground state.", "r²SCAN puts the magnetic metals Cr, Fe and Co too low in energy beside many of their compounds, so one that has been made can seem unstable, most of all where that element is among its competing phases.", "r²SCAN can give a metal moments that are too large, or that the real one lacks, and can choose the wrong order."], "caution": "The crystal's structure or ground state is in some doubt; see the notes after the results.", "values": {"anisotropy_constant_MJ_per_m3": -2.01, "anisotropy_energy_meV_per_magnetic_atom": -0.69, "easy_plane_at_right_angles_to": "c", "direction_is_clear_of_the_k_point_error": true, "orbital_moments_μB": {"spins along c": {"Cr": 0.047}, "spins along a": {"Cr": 0.018}}}, "structure": {"cell": {"a": 3.785, "c": 3.807}, "sites": [["Cr", "1a", 0, 0, 0], ["Rh", "2e", 0, 0.5, 0.5], ["Ir", "1c", 0.5, 0.5, 0]], "relaxed_in": "r²SCAN", "starting_structure": "a calculated one from the Open Quantum Materials Database"}, "ground_state": {"method": "r²SCAN", "program": "dft", "energy_above_hull_meV_per_atom": 6, "magnetic_order": "antiferromagnetic", "kind_of_order_is_decided_in_this_method": false}, "notes_on_the_results": {"notes": ["In the calculated order, spins are opposed in all of the Cr–Cr pairs at 3.79 Å and in all at 3.81 Å. The real crystal's pattern can be another.", "Spin–orbit coupling is added to the collinear state by second variation. In r²SCAN the spin moments within atomic spheres are Cr ±2.64 μB.", "The spins lie in the plane at right angles to c. Along c they cost 0.69 meV per magnetic atom more, so K = −2.01 MJ/m³, to within about 0.11 from the k-points and how they are summed.", "In meV per magnetic atom, the energy along a less that along c is made of −0.70 from spin–orbit coupling in second variation with smearing, +0.01 from removing the smearing and +0.00 from the dipolar fields between the atoms (without a sample's shape). Half the change in each element's spin–orbit energy is Cr −0.10, Rh +0.12, Ir −0.47. That splits what two elements cause together equally between them, and would add up to the first part if second order were exact. Here the shares add up to −0.45, which is far from it, so they are at best a rough guide to which element causes the anisotropy.", "Orbital moments are means over a site's atoms, projected on orthogonalised (Löwdin) atomic orbitals, in second variation, and positive where parallel to the atom's spin.", "The dipolar part is summed over the spin density of the run without spin–orbit coupling. It leaves out each atom's field on itself, taking an atom to be all the points that lie nearest to it.", "In its projected form, r²SCAN sees the spin density only along the direction that is being tested, so a tilt of the spins away from that direction has no exchange field.", "The finest k-mesh has 9,261 points. The directions' energies are summed on it by tetrahedra, which have no smearing but converge more slowly with the k-mesh. The density, the spin and orbital moments and the elements' shares have a Gaussian smearing of 0.1 eV. The PAW data and the cutoff, of 627 eV, are the defaults of the DFT code.", "The remaining notes are on the crystal's structure and ground state.", "The magnetic order is undecided, since the lowest states are too close to rank with confidence."]}, "run_times": {"this_property": ["r²SCAN single point (8 atoms, 7×7×7 k-mesh, spin-polarised): 29 s on 4 vCPUs (Intel Xeon).", "NumPy and SciPy, dipolar sum over the spin density: 6 s on 4 vCPUs (Intel Xeon).", "r²SCAN single point with force-theorem magnetic anisotropy, continued from the converged state, 2 runs (8 atoms, 7×7×7 k-mesh, spin-polarised): 5.2 min (14×14×14 k-mesh for the non-self-consistent bands) and 12 min (21×21×21 k-mesh for the non-self-consistent bands) on 4 vCPUs (Intel Xeon).", "Together these used 70 vCPU-minutes."]}}